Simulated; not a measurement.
{"defect": "La in place of Mo", "place": "0.8 Å from the electrode's outer plane at interface 1", "stack": "amorphous Al₂O₃ between Mo(110) electrodes", "series": ["The electrode's outermost Mo site at interface 1, in a stack of amorphous Al₂O₃ between Mo(110) electrodes, by what takes it", "La in place of Mo, in a stack of amorphous Al₂O₃ between Mo(110) electrodes, by its depth"], "model": "The clean cell has 245 atoms and an area of 112 Å², with sides of 10.3 and 10.9 Å. It repeats the electrode and the oxide with no vacuum, so it's a shorted capacitor with two interfaces, whose outer planes of metal are 18.4 Å apart. The electrode is 5 atomic planes of bcc Mo(110). It has r²SCAN's lattice. The oxide has its exact formula, with no further oxygen for the electrode. So thin a glass lies partly in layers along the electrodes. The learned potential PET-MAD melted the oxide and cooled it over 19 ps to its bulk's density, with springs that kept the electrode whole and the layers from mixing. r²SCAN took the lowest of 3 such stacks, moved oxygen between its faces and its middle to let out a frozen charge, tried 56 local disturbances on it (none of the last round lowered it by over 0.06 eV), and relaxed its atoms and period. It is one model, and a real interface has many structures. A barrier comes from a straight line through the oxide's inner potentials, extended towards the metal, though in a glass they can bend. ", "method": "Plane-wave PAW DFT, with waves that fade out about a cutoff of 510 eV and end at 561, a shifted 2×2×1 k-mesh and 0.2 eV of Gaussian smearing, extrapolated to none. The meta-GGA r²SCAN relaxed all the atoms. The screened hybrid HSE06, the meta-GGA LAK and the GGA PBEsol are single points on its structures. Each functional's last run had a search for lower electronic states, and a free spin unless a note says otherwise. A hybrid gives the oxide the widest gap of these, and is the least suited to the metal. The learned potential PET-MAD relaxed 21 starts at this site. r²SCAN relaxed 3 of the resulting forms. Before r²SCAN's lowest form was chosen, another learned potential relaxed 64 distortions of the best so far, which gave no new form to try. The lattice is the clean stack's. Every formation energy includes r²SCAN's step to a 4×4×1 mesh, which is +0.06 eV. The oxide's band edges are its bulk's in the same functional, lined up by the potential at its inner atoms. A glass's lie in the tails of its bands. The cell is neutral, so any charge on the defect comes from the electrodes, whose Fermi level sets it. Every value is for this cell's 8.9 × 10¹³ defects per cm², with no correction to a lone defect. Inside the oxide that density favours smaller charges, lowers a positive defect's levels and raises a negative one's. No value has vibrations or temperature.", "known_errors": "Against 10 measured barriers for electrons, in stacks with stoichiometric interfaces, HSE06 was 1.34 eV off on average (42% of their size), mostly too low. That failed our check, as it did no better between like cases than predicting no change. Against 8 measured barriers for electrons, in stacks with oxidised interfaces, HSE06 was 0.80 eV off on average (25% of their size), mostly too low. That failed our check, as it did no better between like cases than predicting no change. A defect's shift of the barrier had the measured sign in 9 of 9 cases in HSE06, as a median over sites, though 7 of those medians were under 0.1 eV. No formation energy or size of a shift was checked. Where this model's barriers differ from a real gate's, a defect inside the oxide can take another charge there, and its energy differs by about its charge times that. In r²SCAN, doubling the cell's area (at one k-point) lowered the formation energies of charged defects inside the oxide by 0.07 to 0.21 eV in HfO₂ (four cases, averaging 3.5% of their mean size) and by 0.4 to 0.5 eV in SiO₂ (three, 23%). It moved two in amorphous Al₂O₃ by −0.1 and +0.7 eV, the second of which had rebuilt the small cell's glass, and two at an interface by up to 0.06 eV. A harder search, from other random starts, agreed within 0.02 eV in 22 of 23 sampled cases, and lowered one O vacancy in a glass by 1.4 eV (23%). Both used only PET-MAD. Further starts from another learned potential lowered 5 of 50 cases by over 0.1 eV, by a median of 0.4 eV (19%) and up to 4.8, and the method says whether this case had those. No search annealed, so a lower form can still be missed, above all in a glass.", "notes": ["In r²SCAN the bonding also changed over 5 Å from the defect (Al116–O178, Al81–O178 and O196–Al238), which is particular to this model, and the bands' shifts include that dipole.", "In LAK the program warned that some Bader basins are unstable, as they can be in a metal, so those atoms' charges are less sure."], "conventions": "A formation energy exchanges atoms with double hcp La and bcc Mo. A solid element has its r²SCAN structure and no spin, and a hybrid's energy for a metal is a doubtful zero. Edges and peaks count from the Fermi level, and the near atoms' places from the defect, with z rising through the oxide from interface 1 to 2. The barrier runs from the Fermi level to the oxide's conduction edge. The bands' shift fades towards a far electrode because the two are shorted. The barrier's shift follows that of the bands back to the nearer interface, and a positive one raises the electrode's effective work function.", "the_site_in_the_clean_stack_in_r²SCAN": [{"atom": "Mo80", "bonds_angstrom": ["Al 2.63", "Mo 2.68", "Mo 2.71", "Mo 2.73", "Mo 2.79", "Al 2.80", "Mo 2.80", "Mo 2.82", "Al 3.09", "Mo 3.18", "Mo 3.20", "Mo 3.21", "Mo 3.23"], "bader_charge": -0.59}], "formation_energy_eV": {"HSE06": 0.56, "LAK": 1.02, "r²SCAN": 0.42, "PBEsol": 0.05}, "electron_barrier_of_the_clean_interface_eV": {"HSE06": 1.88, "LAK": 1.63, "r²SCAN": 1.53, "PBEsol": 1.1}, "shift_of_that_barrier_eV": {"HSE06": -0.45, "LAK": -0.46, "r²SCAN": -0.44, "PBEsol": -0.39}, "agreement_of_the_functionals": {"formation_energy": "within 0.05 eV of zero in some, with a spread of 0.97 eV, or 189% of its mean size", "shift_of_the_barrier": "the same sign in all, with a spread of 0.07 eV, or 16% of its mean size"}, "relaxed_structure": {"r²SCAN": {"bonds_angstrom": {"La246": {"Mo76": 2.77, "Mo71": 2.79, "O90": 2.84, "Al222": 2.87, "Mo65": 3.07, "Mo67": 3.09, "Mo79": 3.21, "Mo49": 3.22, "Al160": 3.25, "Mo64": 3.57}}, "new_bonds_between_host_atoms_angstrom": {"O110–Al238": 1.86, "Al116–O178": 1.96, "O126–Al136": 1.93, "Al160–O196": 1.83}, "broken_bonds_angstrom": {"Mo67–Al222": 3.49, "Mo78–O110": 3.64, "Al81–O178": 2.68, "O126–Al228": 2.77, "O196–Al238": 2.54}, "largest_move_of_a_host_atom_angstrom": {"within 5 Å": 1.37, "beyond": 0.56}, "near_atoms_angstrom": {"La246": [0.0, 0.0, 0.0], "Mo76": [-2.44, 1.11, -0.7], "Mo71": [0.57, -2.55, -0.96], "O90": [0.01, 1.33, 2.5], "Al222": [1.6, 1.72, 1.66], "Mo65": [-2.28, -1.82, -0.97], "Mo67": [2.95, -0.33, -0.84], "O114": [-0.85, -2.01, 2.33], "Mo79": [0.31, 3.11, -0.71], "Mo49": [-0.94, -0.71, -2.99], "Al136": [-1.42, 2.35, 1.71], "Al160": [0.62, -2.78, 1.56], "Mo78": [2.66, 2.21, -0.88], "Mo64": [1.48, 1.32, -2.97], "Mo59": [-1.12, 2.01, -2.93], "Mo54": [1.75, -1.36, -3.0], "O191": [2.81, 0.58, 2.52]}}}, "electrons": {"HSE06": {"oxide_edges_nearest_the_defect_in_the_clean_stack_eV": {"valence": -3.56, "conduction": 1.88}, "bader_charges": {"La246": 0.93, "Mo76": -0.77, "Mo71": -0.86, "O90": -1.75, "Al222": 1.74, "Mo65": -0.04, "Mo67": 0.16}, "their_changes_from_the_clean_stack": {"Mo76": -0.17, "Mo71": -0.4, "O90": 0.02, "Al222": -0.45, "Mo65": -0.12, "Mo67": -0.07}, "spin_on_the_near_atoms_muB": 0.0, "shift_of_the_oxide's_bands_eV_by_distance_from_that_interface": {"4 Å": -0.22, "7 Å": -0.26, "10 Å": -0.26, "12 Å": -0.17, "15 Å": -0.06}}, "LAK": {"oxide_edges_nearest_the_defect_in_the_clean_stack_eV": {"valence": -2.86, "conduction": 1.63}, "bader_charges": {"La246": 0.95, "Mo76": -0.79, "Mo71": -0.93, "O90": -1.75, "Al222": 1.65, "Mo65": -0.05, "Mo67": 0.17}, "their_changes_from_the_clean_stack": {"Mo76": -0.24, "Mo71": -0.45, "O90": 0.02, "Al222": -0.54, "Mo65": -0.13, "Mo67": -0.08}, "spin_on_the_near_atoms_muB": 0.0, "shift_of_the_oxide's_bands_eV_by_distance_from_that_interface": {"4 Å": -0.23, "7 Å": -0.27, "10 Å": -0.27, "12 Å": -0.17, "15 Å": -0.06}}, "r²SCAN": {"oxide_edges_nearest_the_defect_in_the_clean_stack_eV": {"valence": -2.84, "conduction": 1.53}, "bader_charges": {"La246": 0.9, "Mo76": -0.74, "Mo71": -0.86, "O90": -1.75, "Al222": 1.74, "Mo65": -0.04, "Mo67": 0.17}, "their_changes_from_the_clean_stack": {"Mo76": -0.17, "Mo71": -0.38, "O90": 0.02, "Al222": -0.45, "Mo65": -0.12, "Mo67": -0.06}, "spin_on_the_near_atoms_muB": 0.0, "shift_of_the_oxide's_bands_eV_by_distance_from_that_interface": {"4 Å": -0.21, "7 Å": -0.25, "10 Å": -0.26, "12 Å": -0.16, "15 Å": -0.06}}, "PBEsol": {"oxide_edges_nearest_the_defect_in_the_clean_stack_eV": {"valence": -2.52, "conduction": 1.1}, "bader_charges": {"La246": 0.83, "Mo76": -0.62, "Mo71": -0.74, "O90": -1.72, "Al222": 1.74, "Mo65": -0.03, "Mo67": 0.16}, "their_changes_from_the_clean_stack": {"Mo76": -0.12, "Mo71": -0.31, "O90": 0.02, "Al222": -0.32, "Mo65": -0.1, "Mo67": -0.05}, "spin_on_the_near_atoms_muB": 0.0, "shift_of_the_oxide's_bands_eV_by_distance_from_that_interface": {"4 Å": -0.18, "7 Å": -0.22, "10 Å": -0.23, "12 Å": -0.15, "15 Å": -0.05}}}, "run_times": ["search of the defect's forms with the learned potential PET-MAD (245 atoms): 363 s on 16 vCPUs (AMD EPYC).", "relaxation with r²SCAN, 5 runs (245 atoms): 64 to 1,008 s each on 16 vCPUs (AMD EPYC, AMD EPYC 9755, Intel Xeon).", "single point with r²SCAN, 4 runs (245 atoms): 315 to 2,354 s each on 16 vCPUs (AMD EPYC, AMD EPYC 9755, Intel Xeon).", "relaxations with a learned potential, and not DFT (245 atoms): 9 s on one shared H100.", "single point with HSE06 (245 atoms): 140 s on one H200.", "run in the DFT code that needed a larger machine (245 atoms): 7,368 s on 32 vCPUs (AMD EPYC 9755).", "single point with HSE06 (245 atoms): 8,774 s on 60 vCPUs (Intel Xeon).", "single point with LAK, 2 runs (245 atoms): 856 to 2,539 s each on 16 vCPUs (AMD EPYC, Intel Xeon 6975P-C).", "single point with PBEsol, 2 runs (245 atoms): 399 to 842 s each on 16 vCPUs (AMD EPYC)."]}